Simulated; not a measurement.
{"formula": "Rb2Bi2US6", "space_group": "C2/m", "property": "effective masses", "method": {"name": "r²SCAN+rVV10 without spin–orbit coupling or phonons, as the bare bands' conductivity masses, averaged over each edge's carriers at 300 K", "program": "The DFT code and BoltzTraP2 26.3.1"}, "notes": ["A carrier's mass is the harmonic mean over directions.", "The distance to the next band is the least at one k-point, among the states within 0.1 eV of the edge.", "The moments are held in their order, which a real crystal may have lost at 300 K. Another order, even of nearly the same energy, can halve or double a heavy mass.", "Values are capped at 50 mₑ. A heavier mass is only rough, and the interpolation's noise can make it far too light.", "In reality an actinide's 5f bands are much changed by spin–orbit coupling and by correlation, which are left out, so the figures for any edge that is made of them are only a rough guide.", "The remaining notes are on the crystal's structure and ground state.", "A partly filled 5f shell has several states in r²SCAN, and a calculation can end in one that is up to 0.1 eV per atom above the lowest, with another gap and another ranking of the magnetic orders.", "The ground state's moments on uranium are the spins alone, without the orbital moments that spin–orbit coupling brings. The real moments on uranium, and their order, may be quite different, or they may vanish.", "r²SCAN puts the filled 5f levels of uranium too high and the empty ones too low, so the real gap may be much wider than r²SCAN's.", "The ground state's two gaps alone don't show whether spin–orbit coupling has inverted the bands.", "With spin–orbit coupling a gap in r²SCAN+rVV10 is usually too narrow, unless the bands are inverted, so it needn't be nearer the real one than the gap without.", "r²SCAN+rVV10 can choose the wrong magnetic order, or give one to a crystal that really has none."], "caution": "Some of these results are doubtful; see the notes after them.", "values": {"electron_mass_mₑ": 22, "electron_masses_by_direction_mₑ": {"along a": 13, "along b": 18, "normal to the ab plane": "over 50"}, "electron_density_of_states_mass_mₑ": 12, "effective_density_of_conduction_states_at_300_K_per_cm3": 1e+21, "distance_to_the_next_conduction_band_of_its_spin_eV": 0.0, "hole_mass_mₑ": 24, "hole_masses_by_direction_mₑ": {"along a": 8.4, "along b": "over 50", "normal to the ab plane": "over 50"}, "hole_density_of_states_mass_mₑ": 13, "effective_density_of_valence_states_at_300_K_per_cm3": 1.1e+21, "distance_to_the_next_valence_band_of_its_spin_eV": 0.0}, "structure": {"cell": {"a": 7.08, "b": 12.184, "c": 8.125, "beta": 107.36}, "sites": [["Rb", "4g", 0, 0.1708, 0], ["Bi", "4h", 0, 0.3319, 0.5], ["U", "2c", 0, 0, 0.5], ["S", "4i", 0.253, 0, 0.3068], ["S", "8j", 0.2293, 0.1618, 0.6953]], "relaxed_in": "r²SCAN+rVV10", "starting_structure": "a calculated one from the Alexandria database"}, "ground_state": {"method": "r²SCAN+rVV10", "program": "dft", "energy_above_hull_meV_per_atom": 0, "magnetic_order": "antiferromagnetic"}, "notes_on_the_results": {"notes": ["Electrons: 13.3 mₑ along a, 17.9 along b and 140 normal to the ab plane, with a harmonic mean of 21.7. Their density-of-states mass, with all bands and valleys, is 11.9 mₑ. At the edge's own wavevector, the next band of its spin lies 0.07 eV higher. Among the states within 0.1 eV of the edge, that vertical distance falls to zero.", "Holes: 8.36 mₑ along a, 320 along b and 790 normal to the ab plane, with a harmonic mean of 24.2. Their density-of-states mass, with all bands and valleys, is 12.6 mₑ. At the edge's own wavevector, the next band of its spin lies 0.10 eV lower. Among the states within 0.1 eV of the edge, that vertical distance falls to zero.", "HSE06 puts a band edge in another valley, so the masses may differ from these.", "The gap of these bands, 1.07 eV, is well under HSE06's, 2.69, so their edges may be other states than the real ones, or have other shapes.", "The magnetic cell is twice as large as the crystal's primitive cell. That folds the bands, so the next band can be the same one, brought from another wavevector.", "The remaining notes are on the crystal's structure and ground state.", "The spins lie 7.0 Å or more apart and hardly couple, so they would be paramagnetic at all but the lowest temperatures."], "on_the_method": {"known_error": "We have no test on magnets or on bands as narrow as its electrons' and holes', whose masses depend strongly on the functional, and whose real carriers often hop as small polarons."}}, "run_times": {"this_property": ["r²SCAN+rVV10 single point with band energies, 4 runs (22 atoms, 72 k-points, spin-polarised): from 43 s (bands at 27 k-points) to 6.0 min (bands at 320 k-points) on 16 vCPUs (Intel Xeon), summing to 14 min.", "BoltzTraP2, band interpolation and Boltzmann transport (22 atoms, 12 bands, 112 irreducible k-points): 5 s on 4 vCPUs (AMD EPYC).", "Together these used 3.6 vCPU-hours."]}}